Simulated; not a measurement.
{"title": "On β-ZrF₄(100), one Zr atom takes 3 acnac in exchange for the surface's halide", "sort": "ligand exchange", "process": "A model of a step in thermal atomic layer etching. Materials and reagents are varied systematically, so this pair needn't be a known or workable etch.", "surface": "β-ZrF₄(100). The reacting atom is one of the top Zr atoms, chosen for its low coordination. It starts with 6 F as neighbours, of which 1 F is terminal.", "notation": "Each energy is that of its equation's right side less the left, so it's negative where energy is released. What isn't in square brackets is a gas. acnac is 4-iminopent-2-en-2-olate.", "series": [{"series": "On fluorides and fluorinated surfaces, a metal atom takes 3 acnac in exchange for the surface's halide", "what_changes": "the surface", "here": "β-ZrF₄(100)"}, {"series": "On β-ZrF₄(100), one Zr atom takes 3 of an anionic ligand in exchange for the surface's halide", "what_changes": "the ligand", "here": "acnac"}, {"series": "On β-ZrF₄(100), one Zr atom takes one acnac after another", "what_changes": "their number", "here": 3}], "method": {"slab": "The slab was cut from the crystal, at r²SCAN+rVV10's lattice, as a stoichiometric and nonpolar one whose ending the learned potential PET-MAD chose. Both its sides were relaxed in r²SCAN+rVV10 before its lowest atoms were held. For this record DFT relaxed all but the 54 held atoms of the slab's 160 (Zr₃₂F₁₂₈), in a periodic cell of 12.59 by 12.59 Å at 75° (1.54 nm²) that is 32.5 Å high.", "dft": "Plane-wave PAW DFT in our DFT code, with a cutoff of 570 eV (around which the plane waves fade out), the Γ point alone, Gaussian smearing of 0.02 eV and a dipole correction. Each gas is one molecule in a box, at the same cutoff. Structures were converged on r²SCAN+rVV10's own forces, to 0.03 eV/Å unless a doubt says otherwise, by our optimiser, in which a learned potential only chooses the next point. Each energy is then a single point with a search for lower electronic states, magnetic ones included. The values in HSE06-D3(BJ), rev-vdW-DF2, RPBE and ωB97M-V are such single points on r²SCAN+rVV10's structures, and not those methods' own minima or saddles. RPBE has no dispersion term, so can put a state that dispersion binds, as it does a large adsorbed molecule, far too high. The values on a finer k-mesh are single points on the same structures.", "search": "Each changed surface was searched with the potential PET-MAD-S 1.6, learned from r²SCAN without spin, with D3(BJ) added, in 432 to 576 relaxations from random starts, short hot dynamics, ligands placed anew and hops of anions. Only forms in which every ligand is whole and bonded to the reacting atom, and no other metal atom has moved by over 1.6 Å, were counted. Those counts include a deeper search, from new starts and with more moves of anions, for the surface with 2 acnac on its Zr atom and 2 F fewer, the surface with 3 acnac on its Zr atom and 3 F fewer and the surface without its Zr atom and 4 F. The vacancy was also searched without the limit on moves, which gained 0.1 eV at most. More starts were then made from these states' forms and their relatives' (with other ligands, or more or fewer, on this slab or a like one), and most were first relaxed and ranked with a second learned potential. Such a start led DFT to the given form of [the surface with 2 acnac on its Zr atom and 2 F fewer] and [the surface with 3 acnac on its Zr atom and 3 F fewer]. This record's counts and times leave out that ranking, and the starts that weren't kept. Molecules' shapes and spins were searched with the learned potential OrbMol-v2. DFT relaxed the lowest one or few of each, and its own lowest is given. A lower form may exist.", "crystal": "The bulk crystal is ZrF₄ in the space group C2/c, relaxed in r²SCAN+rVV10, with a 3×3×4 mesh of k-points."}, "known_errors": ["This sort missed our check against the temperatures at which chlorosilanes and TiCl₄ begin to etch fluoride powders, which tests only an order. Over 17 cases, the energy of an atom's whole removal from one flat face in r²SCAN+rVV10 put 28 of 38 like pairs (74%) in the measured order, where the mark was 75% and chance gives 50%. Those cases rest on seven slabs, and no other ligand or sort of surface was tested.", "A search with twice the effort and another seed led DFT to a form of one of the changed surfaces over 0.1 eV lower in 11 of 46 repeated cases (by up to 1.33 eV). Those repeats were made without any deeper search. On halides, slabs with 1.5 to 2.1 times the atoms changed 12 cases' energies by 0.076 eV on average (2.1% of their mean size), and by at most 0.22. VASP, on the same structures and where it found the same total moments, changed 26 cases' energies by 0.035 eV on average (1.3% of their mean size), and by at most 0.18. A finer k-mesh changed 24 cases' energies by 0.007 eV on average (0.2% of their mean size), and by at most 0.08.", "With two or more ligands on the atom, one search alone can miss a far lower form. ", "Molecules and crystals passed our check of the changes between like cases, against measured or tabulated enthalpies, which include the vibrations that these energies lack. r²SCAN+rVV10's mean errors, with their shares of the enthalpies' mean size, were 0.17 eV (5%) for 19 sublimations of halides, 0.10 eV (9%) for 13 gaseous dimers and adducts, 0.31 eV (33%) for 9 gas reactions that each exchange two to four F for Cl (half of it from InF₃ alone) and 0.33 eV (35%) for 4 reactions that form gaseous acetylacetonates. In the first two groups its values mostly lie above the enthalpies. On r²SCAN+rVV10's structures the four shares were 4, 8, 50 and 52% in HSE06-D3(BJ); 11, 10, 39 and 46% in rev-vdW-DF2; 43, 42, 41 and 53% in RPBE; 4, 5, 35 and 24% in ωB97M-V.", "Energies are electronic ones, extrapolated to no smearing, with no zero-point, thermal or entropy terms and no spin–orbit coupling. They hold for this slab and coverage, and the slab's size wasn't varied for this case.", "These are differences between minima. No barrier was calculated, nor any decomposition of the ligands, and each gas is the one written molecule, though some would condense or form larger ones."], "doubts": ["Some of these results are doubtful; see the notes after them."], "values": [{"quantity": "energy to take up the last ligand from its acid", "definition": "[the surface with 2 acnac on its Zr atom and 2 F fewer] + Hacnac → [the surface with 3 acnac on its Zr atom and 3 F fewer] + HF", "eV": {"r²SCAN+rVV10": 0.5, "HSE06-D3(BJ)": 0.48, "rev-vdW-DF2": 0.4, "RPBE": 1.07, "ωB97M-V": 0.41, "r²SCAN+rVV10 on a finer k-mesh": 0.5}, "agreement": "The 4 methods with dispersion agree on the sign, and span 0.10 eV, or 20% of r²SCAN+rVV10's value. RPBE, without dispersion, has the same sign as r²SCAN+rVV10."}, {"quantity": "energy for the atom to leave with its ligands", "definition": "[the surface with 3 acnac on its Zr atom and 3 F fewer] → [the surface without its Zr atom and 4 F] + ZrF(acnac)₃", "eV": {"r²SCAN+rVV10": 4.23, "HSE06-D3(BJ)": 3.94, "rev-vdW-DF2": 3.3, "RPBE": -0.5, "ωB97M-V": 4.36, "r²SCAN+rVV10 on a finer k-mesh": 4.23}, "agreement": "The 4 methods with dispersion agree on the sign, and span 1.06 eV, or 25% of r²SCAN+rVV10's value. RPBE, without dispersion, has the opposite sign to r²SCAN+rVV10."}, {"quantity": "energy for the atom to leave as its plain halide", "definition": "[the starting surface] → [the surface without its Zr atom and 4 F] + ZrF₄", "eV": {"r²SCAN+rVV10": 3.45, "HSE06-D3(BJ)": 3.1, "rev-vdW-DF2": 2.56, "RPBE": 0.65, "ωB97M-V": 3.49, "r²SCAN+rVV10 on a finer k-mesh": 3.45}, "agreement": "The 4 methods with dispersion agree on the sign, and span 0.93 eV, or 27% of r²SCAN+rVV10's value. RPBE, without dispersion, has the same sign as r²SCAN+rVV10."}, {"quantity": "energy of the whole removal from this site", "definition": "[the starting surface] + 3 Hacnac → [the surface without its Zr atom and 4 F] + ZrF(acnac)₃ + 3 HF", "eV": {"r²SCAN+rVV10": 3.88, "HSE06-D3(BJ)": 3.51, "rev-vdW-DF2": 3.23, "RPBE": 2.31, "ωB97M-V": 3.74, "r²SCAN+rVV10 on a finer k-mesh": 3.88}, "agreement": "The 4 methods with dispersion agree on the sign, and span 0.65 eV, or 17% of r²SCAN+rVV10's value. RPBE, without dispersion, has the same sign as r²SCAN+rVV10."}, {"quantity": "energy of the whole removal from the bulk crystal", "definition": "[one Zr atom's share of the bulk crystal] + 3 Hacnac → ZrF(acnac)₃ + 3 HF", "eV": {"r²SCAN+rVV10": 3.02, "HSE06-D3(BJ)": 2.7, "rev-vdW-DF2": 2.55, "RPBE": 2.04, "ωB97M-V": 2.87}, "agreement": "The 4 methods with dispersion agree on the sign, and span 0.47 eV, or 16% of r²SCAN+rVV10's value. RPBE, without dispersion, has the same sign as r²SCAN+rVV10."}], "notes": ["In the search for the surface with 2 acnac on its Zr atom and 2 F fewer, the learned potential met a form 0.27 eV below the given one, in which a ligand was no longer bonded to the reacting atom, and which DFT didn't calculate. That form was passed over, so the state may be metastable.", "In the search for the surface with 3 acnac on its Zr atom and 3 F fewer, the learned potential met a form 0.96 eV below the given one, in which a ligand was no longer bonded to the reacting atom, and which DFT didn't calculate. That form was passed over, so the state may be metastable.", "With 3 acnac, the Zr atom has moved 2.5 Å from its site, and is already partly removed."], "states": {"about": "All of these are r²SCAN+rVV10's, unless a key names another method. An atom's number is its place in the cell, and a bonded neighbour is any atom within about 1.3 times the sum of the covalent radii. A slab's gap and edges are those of the whole thin slab at its k-points, surface states and underside included, so they aren't the material's own. Where a molecule has no bound empty level, its LUMO is a state of its box. The dipole is the whole cell's, and is positive where its positive end is on top. Numbers differ from state to state. Positions are those of the reacting atom, its ligands and their bonded neighbours, or of the atoms around a vacancy, with the vacuum along +z.", "each": [{"state": "the starting surface", "formula": "Zr₃₂F₁₂₈", "bonded_neighbours_Å": {"Zr25": "F143 1.87, F133 2.02, F110 2.03, F119 2.04, F124 2.05, F116 2.12"}, "bonds_that_tie_it_to_the_surface_Å": {"Zr25": [2.02, 2.03, 2.04, 2.05, 2.12]}, "bader_charges_e": {"Zr25": 2.88}, "gap_eV": {"r²SCAN+rVV10": 5.56, "HSE06-D3(BJ)": 7.06}, "band_edges_from_the_vacuum_eV": {"r²SCAN+rVV10": {"highest_filled": -10.82, "lowest_empty": -5.26}, "HSE06-D3(BJ)": {"highest_filled": -11.98, "lowest_empty": -4.92}}, "dipole_e_Å": 0.01, "positions_Å": "Zr25 15.18 11.83 17.91; F110 17.09 11.22 18.23; F116 15.98 12.85 16.23; F119 13.26 11.81 17.20; F124 15.23 10.32 16.52; F133 14.82 13.74 18.44; F143 14.66 11.03 19.52"}, {"state": "the surface with 2 acnac on its Zr atom and 2 F fewer", "formula": "Zr₃₂C₁₀H₁₆N₂O₂F₁₂₆", "other_starts_relaxed_by_dft_lie_higher_by_eV": [0.14, 0.16, 0.32, 0.37, 0.5, 0.53], "bonded_neighbours_Å": {"Zr25": "O174 2.04, F119 2.12, F110 2.15, F124 2.19, F133 2.19, F116 2.23, N180 2.21, N165 2.24"}, "bonds_that_tie_it_to_the_surface_Å": {"Zr25": [2.12, 2.15, 2.19, 2.19, 2.23]}, "ligands'_bonds_to_metal_atoms_Å": ["acnac: O159–Zr24 2.00, N165–Zr25 2.24", "acnac: O174–Zr25 2.04, N180–Zr25 2.21"], "rise_from_its_starting_place_Å": 0.13, "bader_charges_e": {"Zr25": 2.79, "O159": -1.27, "N165": -1.3, "O174": -1.23, "N180": -1.31, "sum over the ligands": -0.99}, "gap_eV": {"r²SCAN+rVV10": 2.38, "HSE06-D3(BJ)": 3.2}, "dipole_e_Å": 1.51}, {"state": "the surface with 3 acnac on its Zr atom and 3 F fewer", "formula": "Zr₃₂C₁₅H₂₄N₃O₃F₁₂₅", "other_starts_relaxed_by_dft_lie_higher_by_eV": [0.86, 0.87, 1.1, 1.11, 1.15, 1.18, 2.03], "bonded_neighbours_Å": {"Zr25": "O158 2.04, O173 2.09, O188 2.27, F118 2.14, F132 2.17, N179 2.18, N164 2.20"}, "bonds_that_tie_it_to_the_surface_Å": {"Zr25": [2.14, 2.17]}, "ligands'_bonds_to_metal_atoms_Å": ["acnac: O158–Zr25 2.04, N164–Zr25 2.20", "acnac: O173–Zr25 2.09, N179–Zr25 2.18", "acnac: O188–Zr23 2.19, O188–Zr25 2.27, N194–Zr23 2.24"], "rise_from_its_starting_place_Å": 1.71, "bader_charges_e": {"Zr25": 2.7, "O158": -1.24, "N164": -1.32, "O173": -1.24, "N179": -1.33, "O188": -1.27, "N194": -1.31, "sum over the ligands": -1.52}, "gap_eV": {"r²SCAN+rVV10": 2.65, "HSE06-D3(BJ)": 3.47}, "band_edges_from_the_vacuum_eV": {"r²SCAN+rVV10": {"highest_filled": -5.49, "lowest_empty": -2.84}, "HSE06-D3(BJ)": {"highest_filled": -5.94, "lowest_empty": -2.46}}, "dipole_e_Å": 2.06, "positions_Å": "Zr23 11.10 11.16 17.16; Zr25 13.41 12.14 19.62; F118 13.09 11.60 17.57; F132 13.53 13.99 18.49; O158 12.55 11.14 21.18; C159 12.90 10.15 21.94; C160 12.26 10.15 23.29; C161 13.77 9.17 21.54; C162 14.34 9.12 20.24; C163 15.11 7.89 19.87; N164 14.19 10.10 19.38; H165 12.46 9.23 23.85; H166 12.63 11.00 23.86; H167 11.18 10.29 23.19; H168 13.97 8.34 22.21; H169 14.52 7.00 20.06; H170 15.41 7.91 18.83; H171 16.01 7.83 20.48; H172 14.63 9.91 18.48; O173 13.35 13.65 21.07; C174 14.18 14.51 21.56; C175 13.56 15.70 22.20; C176 15.55 14.35 21.49; C177 16.18 13.30 20.80; C178 17.67 13.17 20.89; N179 15.52 12.40 20.08; H180 14.29 16.32 22.71; H181 12.78 15.39 22.90; H182 13.07 16.30 21.43; H183 16.18 15.09 21.97; H184 17.92 12.22 21.36; H185 18.12 13.98 21.45; H186 18.10 13.15 19.89; H187 16.15 11.70 19.69; O188 11.26 12.41 18.95; C189 10.28 12.65 19.85; C190 10.13 14.08 20.21; C191 9.55 11.64 20.37; C192 9.74 10.28 20.01; C193 9.38 9.20 20.98; N194 10.28 9.95 18.87; H195 9.34 14.23 20.95; H196 11.07 14.49 20.57; H197 9.86 14.65 19.31; H198 8.83 11.87 21.15; H199 8.99 8.33 20.47; H200 10.30 8.90 21.50; H201 8.66 9.56 21.71; H202 10.38 8.94 18.78"}, {"state": "Hacnac", "formula": "C₅H₉NO", "bonded_neighbours_Å": {"H1": "N8 1.02"}, "bader_charges_e": {"H1": 0.51, "O2": -1.21, "N8": -1.28}}, {"state": "HF", "formula": "HF", "bonded_neighbours_Å": {"H1": "F2 0.92"}, "bader_charges_e": {"H1": 0.72, "F2": -0.72}}, {"state": "the surface without its Zr atom and 4 F", "formula": "Zr₃₁F₁₂₄", "other_starts_relaxed_by_dft_lie_higher_by_eV": [0.0, 0.06, 0.11, 0.2], "bonded_neighbours_Å": {"F121": "Zr27 1.91", "F129": "Zr24 1.89", "F109": "Zr21 1.89", "Zr24": "F139 1.89, F129 1.89, F114 2.02, F115 2.12, F140 2.15, F120 2.17", "Zr21": "F109 1.89, F137 1.89, F138 2.05, F110 2.08, F112 2.13, F124 2.15", "Zr23": "F144 1.86, F111 2.04, F113 2.07, F116 2.07, F132 2.08, F123 2.09", "Zr26": "F89 2.03, F69 2.04, F120 2.05, F91 2.05, F67 2.09, F131 2.10, F128 2.11", "F116": "Zr23 2.07, Zr7 2.21"}, "gap_eV": {"r²SCAN+rVV10": 5.34, "HSE06-D3(BJ)": 6.87}, "dipole_e_Å": -0.05, "positions_Å": "Zr21 18.72 9.60 18.00; Zr23 11.12 11.19 16.97; Zr24 13.94 15.61 17.89; Zr26 16.74 14.57 15.05; F109 17.22 10.01 19.06; F116 12.07 10.85 15.17; F121 15.20 10.43 16.27; F129 13.27 13.93 18.42"}, {"state": "ZrF(acnac)₃", "formula": "ZrC₁₅H₂₄N₃O₃F", "other_starts_relaxed_by_dft_lie_higher_by_eV": [0.02], "bonded_neighbours_Å": {"Zr1": "F2 1.94, O3 2.13, O18 2.15, O33 2.16, N39 2.26, N24 2.28, N9 2.31"}, "bader_charges_e": {"Zr1": 2.7, "F2": -0.73, "O3": -1.26, "N9": -1.28, "O18": -1.26, "N24": -1.29, "O33": -1.25, "N39": -1.3}, "homo_lumo_gap_eV": {"r²SCAN+rVV10": 3.32, "HSE06-D3(BJ)": 4.1}, "positions_Å": "Zr1 9.87 11.14 10.19; F2 11.34 11.48 11.41; O3 8.97 10.28 8.45; C4 9.22 9.34 7.61; C5 8.08 8.99 6.70; C6 10.44 8.70 7.50; C7 11.59 9.03 8.26; C8 12.88 8.36 7.88; N9 11.56 9.89 9.24; H10 7.22 8.69 7.30; H11 7.79 9.87 6.14; H12 8.34 8.19 6.01; H13 10.55 7.94 6.73; H14 13.17 8.65 6.86; H15 13.69 8.62 8.56; H16 12.76 7.27 7.88; H17 12.46 10.05 9.67; O18 8.60 11.33 11.91; C19 8.37 10.65 12.98; C20 7.77 11.43 14.11; C21 8.60 9.29 13.10; C22 9.10 8.50 12.04; C23 9.14 7.01 12.26; N24 9.50 9.01 10.90; H25 7.58 10.81 14.99; H26 8.44 12.24 14.38; H27 6.83 11.88 13.79; H28 8.34 8.80 14.03; H29 8.14 6.63 12.47; H30 9.55 6.49 11.40; H31 9.76 6.78 13.13; H32 9.79 8.29 10.25; O33 10.86 12.53 8.86; C34 10.49 13.33 7.94; C35 11.57 13.74 6.97; C36 9.21 13.83 7.81; C37 8.20 13.61 8.78; C38 6.94 14.41 8.65; N39 8.35 12.76 9.77; H40 11.21 14.43 6.22; H41 11.97 12.84 6.49; H42 12.39 14.19 7.53; H43 9.00 14.53 7.01; H44 6.43 14.14 7.72; H45 6.26 14.22 9.48; H46 7.15 15.47 8.60; H47 7.57 12.77 10.41"}, {"state": "ZrF₄", "formula": "ZrF₄", "bonded_neighbours_Å": {"Zr1": "F5 1.90, F3 1.90, F2 1.90, F4 1.90"}, "bader_charges_e": {"Zr1": 2.75, "F5": -0.69}}]}, "notes_on_the_results": {"doubts": ["In the surface with 2 acnac on its Zr atom and 2 F fewer the ligands come within 2.3 Å of their periodic images, so its energy is that of a crowded layer."]}, "run_times": ["r²SCAN+rVV10 relaxation in our DFT code, with the learned potential PET-MAD choosing the steps, 26 runs (155 to 202 atoms): 52 to 690 s each on 16 vCPUs (AMD EPYC, AMD EPYC 9755, Intel Xeon).", "r²SCAN+rVV10 single point in our DFT code, with a search for lower electronic states, 31 runs (155 to 202 atoms): 105 to 2,753 s each on 16 vCPUs (AMD EPYC, AMD EPYC 9755, Intel Xeon, Intel Xeon 6975P-C).", "search for low forms with the learned potential PET-MAD and D3(BJ), 7 runs (155 to 202 atoms): 2,309 to 8,528 s each on 16 vCPUs (AMD EPYC, Intel Xeon).", "search for low forms with the learned potential PET-MAD and D3(BJ), 3 runs (155 to 160 atoms): 2,904 to 3,748 s each on 32 vCPUs (AMD EPYC).", "rev-vdW-DF2 single point in our DFT code, with a search for lower electronic states, 5 runs (155 to 202 atoms): 51 to 186 s each on 16 vCPUs (AMD EPYC, AMD EPYC 9755).", "RPBE single point in our DFT code, with a search for lower electronic states, 5 runs (155 to 202 atoms): 42 to 149 s each on 16 vCPUs (AMD EPYC, AMD EPYC 9755).", "HSE06-D3(BJ) single point in our DFT code, with a search for lower electronic states, 2 runs (155 to 160 atoms): 21 to 23 s each on one H200.", "ωB97M-V single point in our DFT code, with a search for lower electronic states (160 atoms): 59 s on one H200.", "HSE06-D3(BJ) single point in our DFT code, with a search for lower electronic states, 3 runs (155 to 202 atoms): 22 to 29 s each on one H100.", "ωB97M-V single point in our DFT code, with a search for lower electronic states, 4 runs (155 to 202 atoms): 62 to 73 s each on one H100.", "search for a molecule's low forms with the learned potential OrbMol-v2, 4 runs (2 to 47 atoms): 13 to 455 s each on 8 vCPUs (AMD EPYC, Intel Xeon).", "r²SCAN+rVV10 relaxation of a molecule in our DFT code, with the learned potential OrbMol-v2 choosing the steps, 5 runs (2 to 47 atoms): 12 to 284 s each on 16 vCPUs (AMD EPYC, Intel Xeon).", "r²SCAN+rVV10 single point of a molecule in our DFT code, with a search for lower electronic states, 6 runs (2 to 16 atoms): 27 to 94 s each on 8 vCPUs (AMD EPYC).", "rev-vdW-DF2 single point of a molecule in our DFT code, with a search for lower electronic states, 3 runs (2 to 16 atoms): 18 to 33 s each on 8 vCPUs (AMD EPYC).", "RPBE single point of a molecule in our DFT code, with a search for lower electronic states, 3 runs (2 to 16 atoms): 9 to 18 s each on 8 vCPUs (AMD EPYC).", "HSE06-D3(BJ) single point of a molecule in our DFT code, with a search for lower electronic states, 2 runs (5 to 16 atoms): 12 to 19 s each on one H200.", "ωB97M-V single point of a molecule in our DFT code, with a search for lower electronic states, 2 runs (5 to 16 atoms): 14 to 20 s each on one H200.", "HSE06-D3(BJ) single point of a molecule in our DFT code, with a search for lower electronic states (2 atoms): 19 s on 8 vCPUs (AMD EPYC).", "ωB97M-V single point of a molecule in our DFT code, with a search for lower electronic states (2 atoms): 66 s on 8 vCPUs (AMD EPYC).", "r²SCAN+rVV10 single point of a molecule in our DFT code, with a search for lower electronic states, 3 runs (47 atoms): 139 to 449 s each on 16 vCPUs (AMD EPYC, Intel Xeon, Intel Xeon Platinum 8259CL).", "rev-vdW-DF2 single point of a molecule in our DFT code, with a search for lower electronic states (47 atoms): 126 s on 16 vCPUs (AMD EPYC 9755).", "RPBE single point of a molecule in our DFT code, with a search for lower electronic states (47 atoms): 195 s on 16 vCPUs (Intel Xeon).", "HSE06-D3(BJ) single point of a molecule in our DFT code, with a search for lower electronic states (47 atoms): 14 s on one H100.", "ωB97M-V single point of a molecule in our DFT code, with a search for lower electronic states (47 atoms): 41 s on one H100.", "r²SCAN+rVV10 single point of the bulk crystal in our DFT code, with a search for lower electronic states (30 atoms): 18 s on 16 vCPUs (AMD EPYC).", "rev-vdW-DF2 single point of the bulk crystal in our DFT code, with a search for lower electronic states (30 atoms): 11 s on 16 vCPUs (AMD EPYC).", "RPBE single point of the bulk crystal in our DFT code, with a search for lower electronic states (30 atoms): 10 s on 16 vCPUs (AMD EPYC).", "HSE06-D3(BJ) single point of the bulk crystal in our DFT code, with a search for lower electronic states (30 atoms): 23 s on one H200.", "ωB97M-V single point of the bulk crystal in our DFT code, with a search for lower electronic states (30 atoms): 36 s on one H200."]}